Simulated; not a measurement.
{"formula": "DyScO2Se", "space_group": "P2_1/m", "property": "relaxed structure and formation energy", "method": {"name": "r²SCAN", "program": "our DFT code", "known_error": "On compounds of trivalent lanthanides with 4f in the core in our tests, it missed measured volumes by 1.5% and five formation enthalpies by 0.1 eV per atom on average. Its competing phases and elements may have used any of our builds. Put on one zero, their energies agreed within 0.13 meV per atom in nine of ten, but about one magnetic run in fifty ended in another state."}, "notes": ["A learned potential took the relaxation's first steps, and DFT finished it. No distortion of lower symmetry was looked for, except any that an order of spins or orbitals brings, so the crystal may be unstable against one.", "The hull is built from a list of measured and predicted phases of these elements, in the same method. Most of those were relaxed by a learned potential and then loosely by DFT, which in a few left the potential's cell as it was.", "A label such as O1 counts that element's sites, in the structure's order.", "Our list of phases has no other structure of this formula, so none was compared.", "Dy is calculated as trivalent, with its 4f electrons held in the core, so their moment and levels are left out. Its PAW file is pslibrary's, regenerated with an added f projector that was set by agreement with VASP.", "Holding 4f in the core leaves false steps in formation energy from one lanthanide to the next. In our tests against measurement, and relative to La₂O₃, the sesquioxides in plain r²SCAN are bound too weakly by 0.4 eV for each Pr, 0.25 for Nd and 0.1 for Sm, and too strongly by up to 0.1 for Tb to Er and 0.2 for Tm. Gd's and Lu's, with 4f in the valence, are 0.15 and 0.2 too weak on that scale. The steps are smaller in alloys. The energy above the hull mostly cancels these steps. A frozen 4f shell overstates the lanthanides' contraction. In our r²SCAN tests against measured cells, insulators' volumes were typically 2% too large with Pr or Nd and 1 to 2% too small with Dy to Tm, against 0.5% too large with Y, La or Lu.", "The gap in r²SCAN is usually too narrow, but the 4f levels that are left out, above all Pr's and Tb's, can really lie inside a wide gap, and make the real one narrower still."], "values": {"formation_energy_eV_per_atom": -3.349, "energy_above_hull_meV_per_atom": 0, "band_gap_eV": 2.7, "gap_is_direct": false, "least_direct_gap_eV": 3.33, "density_g_per_cm3": 6.18, "volume_Å3_per_atom": 17.12, "magnetic_order_without_4f_moments": "none", "dimensions_of_bonding": 3, "is_polar": false, "nearest_neighbours_Å": {"Sc–O": 2.04, "Dy–O": 2.22, "Sc–Se": 2.74}, "neighbours": {"Dy": "4 O (2 at 2.22, 1 at 2.25 and 1 at 2.31 Å) and 3 Se (1 at 2.93 and 2 at 3.06 Å) [1 more Se at 3.90 Å]", "Sc": "4 O (1 at 2.04, 1 at 2.05 and 2 at 2.11 Å), 3 Se (1 at 2.74 and 2 at 3.36 Å) and 2 Sc at 3.24 Å", "O1": "3 Sc (1 at 2.05 and 2 at 2.11 Å) and 1 Dy at 2.31 Å", "O2": "1 Sc at 2.04 Å and 3 Dy (2 at 2.22 and 1 at 2.25 Å)", "Se": "3 Sc (1 at 2.74 and 2 at 3.36 Å) and 3 Dy (1 at 2.93 and 2 at 3.06 Å)"}, "shortest_distances_of_other_pairs_Å": {"Dy–Sc": 3.4, "Dy–Dy": 3.49}, "lowest_mixture_of_other_formulas": [{"formula": "Dy2O2Se", "space_group": "P-3m1", "share_of_atoms": 0.5, "formation_energy_eV_per_atom": -3.463, "structure_is_from": "the Materials Project"}, {"formula": "Sc2O3", "space_group": "Ia-3", "share_of_atoms": 0.333, "formation_energy_eV_per_atom": -3.857, "structure_is_from": "the Materials Project"}, {"formula": "Sc2Se3", "space_group": "Fddd", "share_of_atoms": 0.167, "formation_energy_eV_per_atom": -1.97, "structure_is_from": "the Materials Project"}], "energy_above_that_mixture_meV_per_atom": -3}, "structure": {"cell": {"a": 6.366, "b": 3.928, "c": 7.31, "beta": 110.51}, "sites": [["Dy", "2e", 0.1878, 0.25, 0.4335], ["Sc", "2e", 0.1572, 0.25, 0.9264], ["O", "2e", 0.9706, 0.25, 0.1049], ["O", "2e", 0.9863, 0.25, 0.6329], ["Se", "2e", 0.5339, 0.25, 0.2549]], "relaxed_in": "r²SCAN", "before_relaxation": {"source": "a calculated one from the Alexandria database", "space_group": "P2_1/m", "cell": {"a": 6.419, "b": 3.958, "c": 7.362, "beta": 110.73}, "sites": [["Dy", "2e", 0.1881, 0.25, 0.4344], ["Sc", "2e", 0.1567, 0.25, 0.9271], ["O", "2e", 0.9703, 0.25, 0.1048], ["O", "2e", 0.986, 0.25, 0.6325], ["Se", "2e", 0.5328, 0.25, 0.2548]]}}, "notes_on_the_results": {"notes": ["Through its 4 O and 3 Se, Dy shares a face with 1 Sc, edges with 6 Dy and 3 Sc, and corners with 6 Sc. Through its 4 O and 3 Se, Sc shares a face with 1 Dy, edges with 3 Dy and 6 Sc, and corners with 6 Dy.", "The formation energy is relative to hcp Dy (taken without spin, though weak 5d moments would lower that metal by about 20 meV per atom in r²SCAN with 4f frozen), hcp Sc (ferromagnetic in r²SCAN, unlike the real metal; the moments lower that metal by about 40 meV per Sc atom), O₂ molecules and trigonal Se.", "No moments survive from a start with parallel spins.", "The band gap is indirect, from Γ to a point near k = (0.5, 0.45, −0.5). The least direct gap lies at a point near k = (0.41, 0, −0.02). Here k is in the reciprocal axes of the conventional cell."]}, "run_times": {"relaxation_and_ground_state": ["The learned potential PET-OMat, first guess at the structure, which DFT may not use (10 atoms): 11 s on 4 vCPUs (AMD EPYC).", "Our DFT code, r²SCAN single point, 2 runs (10 atoms): 21 s (54 k-points, spin-polarised) and 26 s (210 k-points) on 4 vCPUs (Intel Xeon).", "Our DFT code, r²SCAN relaxation (10 atoms, 54 k-points, 6 steps): 24 s on 4 vCPUs (Intel Xeon).", "Our DFT code, r²SCAN single point with band energies (10 atoms, 54 k-points, bands at 135 k-points): 9 s on 16 vCPUs (Intel Xeon).", "Our DFT code, r²SCAN single point with band energies, 2 runs (10 atoms, 54 k-points): 19 s (bands at 38 k-points) and 19 s (bands at 34 k-points) on 4 vCPUs (Intel Xeon).", "Together these used 10 vCPU-minutes."]}}